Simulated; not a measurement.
{"formula": "K3YU2S6", "space_group": "C2/m", "property": "magnetic ground state among collinear orders", "method": {"name": "r²SCAN+rVV10", "program": "our DFT code", "known_error": "On compounds of Ce, Yb and the actinides in our tests, it told rightly whether a magnet has a net moment or is an antiferromagnet in 29 of 41, and gave moments to 30 of 43 that have no magnetic order. Its competing phases and elements may have used any of our builds. Put on one zero, their energies agreed within 0.13 meV per atom in nine of ten, but about one magnetic run in fifty ended in another state."}, "notes": ["The moments are spins alone, and a site's is that within a sphere whose radius is about 0.4 of its atom's shortest bond.", "The values with spin–orbit coupling rest on a further run, with no atom moved and the spins started along c. All the others leave it out. A small change in an actinide's spin doesn't show that the coupling matters little.", "The polarisation is averaged over about 0.1 eV.", "A partly filled 5f shell has several states in r²SCAN, and a calculation can end in one that is up to 0.1 eV per atom above the lowest, with another gap and another ranking of the magnetic orders.", "The moments on uranium are the spins alone, without the orbital moment, which opposes the spin and is usually as large or larger. The real moments on uranium, and their order, may be quite different, or they may vanish.", "r²SCAN+rVV10 can give a metal moments that are too large, or that the real one lacks, and can choose the wrong order."], "caution": "Some of these results are doubtful; see the notes after them.", "values": {"magnetic_order": "ferromagnetic", "kind_of_order_is_decided_in_this_method": false, "net_moment_μB_per_formula_unit": 6.0, "magnetisation_T": 0.22, "site_moments_μB": {"Y": 0.05, "U": 2.57}, "spin_polarisation_at_fermi_level_percent": 100, "whole_band_gap_of_the_insulating_spin_eV": 3.12, "with_spin_orbit": {"sizes_of_spin_moments_μB": {"U": 2.4}, "net_spin_moment_μB_per_formula_unit": 5.77}, "without_it_on_the_same_k_points": {"sizes_of_spin_moments_μB": {"U": 2.56}, "net_spin_moment_μB_per_formula_unit": 6.0}, "list_of_orders": [{"order": "parallel spins", "energy_meV_per_magnetic_atom": 0}, {"order": "spins opposed in none of the U–U pairs at 4.10 Å, none at 4.12 Å and all at 7.64 Å", "energy_meV_per_magnetic_atom": 0.4}, {"order": "spins opposed in half of the U–U pairs at 4.10 Å, none at 4.12 Å and half at 7.64 Å", "energy_meV_per_magnetic_atom": 3.6}, {"order": "spins opposed in 1/4 of the U–U pairs at 4.10 Å, half at 4.12 Å and 1/4 at 7.64 Å", "energy_meV_per_magnetic_atom": 6.9}, {"order": "spins opposed in all of the U–U pairs at 4.10 Å, none at 4.12 Å and none at 7.64 Å", "energy_meV_per_magnetic_atom": 34}]}, "structure": {"cell": {"a": 7.106, "b": 12.315, "c": 7.649, "beta": 108.09}, "sites": [["K", "2a", 0, 0, 0], ["K", "4g", 0, 0.3331, 0], ["Y", "2d", 0, 0.5, 0.5], ["U", "4h", 0, 0.1671, 0.5], ["S", "4i", 0.2409, 0, 0.7071], ["S", "8j", 0.2329, 0.3363, 0.7077]], "relaxed_in": "r²SCAN+rVV10", "starting_structure": "a calculated one from the Alexandria database"}, "ground_state": {"method": "r²SCAN+rVV10", "program": "our DFT code", "energy_above_hull_meV_per_atom": 7}, "repeats": [{"of": "relaxation and ground state", "report": ["VASP relaxed K₃YU₂S₆ again in r²SCAN+rVV10, from our DFT code's structure but with its own starting spins, with VASP's own PAW files and energies of the elements. Our DFT code's values are in brackets.", "It has space group C2/m, with a = 7.096 Å (7.106 Å), b = 12.298 Å (12.315 Å), c = 7.648 Å (7.649 Å), β = 108.06° (108.09°), and no atom shifted by more than 0.004 Å within the cell.", "Formation energy: −1.928 eV per atom (−1.913).", "Volume: 26.44 Å³ per atom (26.51).", "Net moment: 0.00 μB per formula unit (6.00).", "Largest site moment: 2.54 μB (2.57).", "Magnetism: antiferromagnetic, with no net moment. Spins are parallel out to 7.10 Å, and opposed in all of the U–U pairs at 7.65 Å and in none at 8.20 Å. The spins form alternating (001) layers, 7.3 Å apart. The moments within atomic spheres, whose radii are about 0.4 of each atom's shortest bond and so grow with it, are Y ±0.05, U ±2.54 μB.", "This is the lowest state found from 13 collinear starts. On the structure relaxed from parallel spins, rougher runs with fewer k-points give the states these energies in meV per U, by the share of U–U pairs that are opposed: 1/3 at 4.06 Å and all at 7.66 Å, −93; this order (none at 4.06 Å and all at 7.66 Å), −90; 2/3 at 4.06 Å and none at 7.66 Å, −80; 2/3 at 4.06 Å and all at 7.66 Å, −61; all at 4.06 Å and none at 7.66 Å, −61; parallel, 0. With each relaxed and with the full k-points, this state lies 130 meV per U below parallel spins. The order that is lowest in the list was relaxed too, and ended clearly higher. The list leaves out further states, from −63 up.", "The fillings of the 5f orbitals in these states weren't compared, so some of the difference between them may not be a coupling of the spins. A test from parallel spins can end in the filling that they have here, and so can't rule that out.", "VASP gave no result for the bands, so that hasn't been repeated."], "run_times": {"this_calculation": ["VASP, r²SCAN+rVV10 single point, 2 runs (12 atoms, light settings): 11 min (84 k-points) and 15 min (3×3×3 k-mesh, spin-polarised) on 4 vCPUs.", "VASP, r²SCAN+rVV10 single point, 18 runs (spin-polarised): from 8.1 min (12 atoms, 84 k-points, light settings) to 5.0 h (24 atoms, 80 k-points) on 16 vCPUs, summing to 23 h.", "VASP, r²SCAN+rVV10 single point (24 atoms, 108 k-points, spin-polarised): 42 min on 32 vCPUs (AMD EPYC).", "The learned potential PET-OMat, finite-difference Hessian to precondition DFT's relaxation, 4 runs: from 9 s (12 atoms) to 10 s (24 atoms) on 4 vCPUs, summing to 37 s.", "VASP, r²SCAN+rVV10 relaxation (12 atoms, 80 k-points, spin-polarised, 4 steps): 59 min on 16 vCPUs (Intel Xeon).", "VASP, r²SCAN+rVV10 relaxation, 4 runs (24 atoms, spin-polarised): from 45 min (45 k-points, 3 steps) to 3.7 h (45 k-points, 4 steps) on 32 vCPUs (AMD EPYC), summing to 11 h.", "VASP, r²SCAN+rVV10 single point with band energies, 3 runs (24 atoms, 80 k-points, bands at 78 k-points, spin-polarised): 38 to 53 min each on 32 vCPUs (AMD EPYC), summing to 2.2 h.", "Together these used 809 vCPU-hours."]}}], "notes_on_the_results": {"notes": ["By their coarse meshes of k-points, the list's energies can be several meV off.", "The magnetic order is undecided, since the lowest states are too close to rank with confidence. One of them has opposed spins and no net moment, and the values are for another.", "This is the lowest state found from 12 collinear starts. The list's distances and energies, per U, are from rougher runs with fewer k-points, on the structure relaxed from parallel spins. With the full k-points, and relaxed only where that promised a gain, the best other state lies 0.5 meV per U higher. The list leaves out further states, from +13.8 up.", "It is a half-metal, with its gap in the minority spin. r²SCAN puts the filled 5f levels of uranium too high and the empty ones too low, which can close a gap, and then makes its magnetic order and spin polarisation unreliable.", "The ground state's bands, in r²SCAN+rVV10, touch or overlap only slightly, and that functional can close a real gap.", "Spin–orbit coupling takes the ground state's density of states at the Fermi level from 0.10 to 0.08 per eV per atom."]}}